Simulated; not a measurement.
{"material": "amorphous Si₅₈Mg₃₄Ca₈ oxynitride with 24% N", "nominal_atomic_percent": {"Ca": 3.32, "Mg": 14.1, "N": 14.04, "O": 44.47, "Si": 24.06}, "how_its_cells_were_made": "The learned potential PET-MAD-S 1.6 cooled 6 melts of about 100 atoms (starting temperature 3700 to 4100 K) at 81 to 90 K/ps, with its pressure corrected to DFT's, to 45% of their starting temperature, and then to 300 K in a few ps. VASP, in r²SCAN+rVV10 without spin, then relaxed each glass's atoms and volume at 0 K. Springs kept the hot anions from pairing. So fast a quench leaves more disorder than a real glass has, and the composition may really crystallise or unmix.", "cell": "Number 5 of 6. One cell's values scatter about the glass's.", "atoms_in_the_cell": {"Ca": 3, "Mg": 14, "N": 14, "O": 44, "Si": 24}, "structure": {"method": "A learned potential's quench, last relaxed in r²SCAN+rVV10 by our DFT code.", "cubic_cell_side_angstrom": 10.662, "positions_angstrom": {"Ca": [[6.8, 9.03, 6.06], [1.78, 9.58, 2.96], [4.65, 10.5, 9.59]], "Mg": [[7.47, 8.3, 1.89], [3.5, 4.31, 5.1], [5.72, 4.63, 1.5], [2.64, 2.08, 7.75], [4.57, 6.76, 6.03], [1.08, 4.81, 10.18], [6.86, 0.62, 2.05], [3.09, 8.1, 8.29], [0.52, 9.82, 10.3], [9.54, 7.23, 4.43], [4.37, 1.82, 1.84], [3.47, 7.07, 0.75], [9.59, 0.44, 2.26], [5.68, 4.19, 8.42]], "N": [[3.07, 4.34, 9.26], [10.36, 9.31, 6.69], [6.22, 6.28, 8.68], [0.75, 7.19, 3.36], [7.77, 4.51, 1.4], [6.74, 6.53, 5.88], [5.66, 4.91, 3.71], [7.01, 0.09, 9.3], [7.88, 6.69, 3.18], [2.37, 6.41, 7.63], [9.45, 9.35, 9.43], [6.86, 3.18, 9.71], [0.94, 1.14, 7.14], [9.06, 0.83, 5.88]], "O": [[9.49, 4.02, 9.97], [0.83, 8.58, 1.1], [8.12, 7.92, 7.55], [4.18, 3.49, 0.92], [1.64, 3.07, 0.47], [5.41, 7.57, 4.1], [7.39, 2.99, 4.94], [9.42, 2.76, 7.63], [6.03, 9.52, 2.52], [8.3, 9.95, 1.14], [3.92, 0.62, 6.47], [3.26, 1.64, 9.65], [0.27, 2.52, 2.67], [8.19, 1.86, 0.62], [2.43, 3.73, 6.68], [4.45, 8.7, 6.74], [2.09, 9.55, 5.96], [5.92, 2.31, 2.83], [8.44, 5.21, 7.64], [10.53, 2.96, 5.27], [4.53, 5.01, 6.92], [4.77, 2.73, 5.05], [0.41, 0.66, 0.94], [10.52, 7.22, 8.25], [4.06, 9.78, 4.27], [4.37, 8.13, 9.78], [5.32, 6.37, 0.66], [3.02, 6.29, 4.87], [9.81, 6.37, 1.34], [3.61, 8.37, 2.18], [5.2, 2.39, 7.65], [8.59, 8.92, 4.8], [0.37, 6.24, 5.74], [8.1, 0.86, 3.47], [1.71, 6.16, 0.81], [10.6, 10.32, 3.92], [2.6, 1.22, 2.23], [0.31, 4.81, 8.16], [1.82, 9.61, 8.59], [7.01, 8.25, 10.51], [6.39, 0.74, 5.64], [5.63, 1.05, 0.54], [9.65, 4.71, 3.45], [1.53, 4.52, 3.98]], "Si": [[10.25, 1.91, 6.51], [5.17, 1.69, 6.26], [9.58, 8.53, 8.01], [3.08, 4.86, 7.67], [1.29, 1.86, 1.55], [9.46, 4.18, 8.33], [3.65, 9.8, 5.84], [4.79, 8.76, 3.16], [7.98, 9.66, 10.16], [0.62, 7.08, 1.65], [7.8, 1.4, 4.94], [3.19, 3.11, 10.36], [8.74, 5.5, 2.28], [8.11, 3.5, 0.15], [6.03, 3.33, 4.06], [6.55, 6.29, 4.21], [0.75, 6.22, 7.37], [0.13, 3.64, 3.86], [1.1, 10.15, 7.19], [7.34, 6.42, 7.45], [5.8, 7.2, 9.99], [1.49, 6.15, 4.43], [9.7, 10.02, 5.23], [6.88, 1.54, 10.16]]}}, "density": {"method": "The volume that VASP's r²SCAN+rVV10 gave after the learned potential's quench.", "known_error": "It was 4% from the measured density (root mean square) in 45 oxide glasses and dense films.", "g_per_cm3": 2.79}, "thermal_conductivity": {"method": "Calculated by the harmonic theory of Allen and Feldman, in r²SCAN+rVV10 without spin, by our plane-wave PAW DFT code. That relaxed the cell's atoms again at its volume, to 0.003 eV/Å, and found its force constants by perturbation theory, at 500 eV and Γ. They were interpolated to 4×4×4 wavevectors, with the long-ranged forces of the Born charges. A mode's diffusivity sums its couplings to the others by the heat flux, and we gave that sum's delta function a Gaussian's standard deviation of 1.5 meV, which is four spacings of the lower half of the modes. The modes have Bose–Einstein statistics, and the structure is frozen at every temperature. Anharmonicity, the long free paths of sound waves, any electrons' heat and a film's interfaces are left out.", "known_error": "It usually reads low, and it failed its check on films. For about 55 bulk oxide glasses at room temperature, it gave a median 0.8 of the measured value, and 0.65 to 1.1 for eight in ten. About a quarter of those were measured as diffusivities, which we multiplied by our own heat capacities. For 19 oxide and nitride films the median was 0.8 too, but that range was 0.5 to 1.6, and it predicted the changes between one laboratory's films no better than assuming none. In–Zn and In–Ga–Zn oxides read 0.45 to 0.75, and no oxide of Hf or Zr could be checked. Other temperatures are nearly unchecked, and the cold values can be much lower still, as Si₃N₄'s was at 100 K.", "at_300_k_w_per_m_k": 1.14, "along_x_y_and_z_at_300_k_w_per_m_k": [1.19, 1.18, 1.04], "by_temperature_w_per_m_k": {"100 K": 0.518, "150 K": 0.763, "200 K": 0.933, "250 K": 1.05, "300 K": 1.14, "400 K": 1.25, "500 K": 1.31, "600 K": 1.35}}, "dielectric_response": {"method": "Perturbation theory in r²SCAN+rVV10 by our DFT code, on a shifted 2×2×2 mesh, with the ions' part from the harmonic modes at Γ. One soft mode can dominate that part in a cell.", "known_error": "These weren't themselves checked against measurements. In 356 oxide cells both constants were a median 2% above those of a method in VASP, whose static constant erred by about 25% against measured oxides. That one was 1.6 to 1.8 times too high for five of nine films with much La or Zr, and only 0.4 to 0.6 of the four highest measured constants, those of Nb₂O₅, SrTa₂O₆, LaLuO₃ and a bismuth borate.", "electronic_dielectric_constant": 2.86, "static_dielectric_constant": 8.21, "mean_born_charges_e": {"Ca": 2.37, "Mg": 2.06, "N": -2.13, "O": -1.83, "Si": 3.1}}, "run_times": ["r²SCAN+rVV10 relaxation, perturbation theory with a field and Allen–Feldman sums in our DFT code (99 atoms): 470 s on 16 vCPUs (AMD EPYC)."]}